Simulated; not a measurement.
{"defect": "interstitial C", "place": "in the electrode's outer plane at interface 1", "stack": "amorphous HfO₂ between TiN(001) electrodes", "series": ["Interstitial C, in a stack of amorphous HfO₂ between TiN(001) electrodes, by its depth", "Interstitials at interface 1, in a stack of amorphous HfO₂ between TiN(001) electrodes, by the element", "Interstitial C at the interface, for amorphous HfO₂ between electrodes, by the electrode"], "model": "The clean cell has 289 atoms and an area of 116 Å², with sides of 10.8 and 10.8 Å. It repeats the electrode and the oxide with no vacuum, so it's a shorted capacitor with two interfaces, whose outer planes of metal are 18.8 Å apart. The electrode is 5 atomic planes of rock-salt TiN(001). It has r²SCAN's lattice. The oxide has its exact formula, with no further oxygen for the electrode. So thin a glass lies partly in layers along the electrodes. The learned potential PET-MAD melted the oxide and cooled it over 19 ps to its bulk's density, with springs that kept the electrode whole and the layers from mixing. r²SCAN took the lowest of 3 such stacks, tried 14 local disturbances on it (none of the last round lowered it by over 0.06 eV), and relaxed its atoms and period. It is one model, and a real interface has many structures. A barrier comes from a straight line through the oxide's inner potentials, extended towards the metal, though in a glass they can bend. ", "method": "Plane-wave PAW DFT, with waves that fade out about a cutoff of 510 eV and end at 561, a shifted 2×2×1 k-mesh and 0.2 eV of Gaussian smearing, extrapolated to none. The meta-GGA r²SCAN relaxed all the atoms. The screened hybrid HSE06, the meta-GGA LAK and the GGA PBEsol are single points on its structures. Each functional's last run had a search for lower electronic states, and a free spin unless a note says otherwise. A hybrid gives the oxide the widest gap of these, and is the least suited to the metal. The learned potential PET-MAD tried it in 14 voids of this region, and relaxed 26 more starts around the best. r²SCAN relaxed 4 of the resulting forms. Before r²SCAN's lowest form was chosen, another learned potential relaxed 64 distortions of the best so far, which gave no new form to try. The lattice is the clean stack's. Every formation energy includes r²SCAN's step to a 4×4×1 mesh, which is −0.02 eV. The oxide's band edges are its bulk's in the same functional, lined up by the potential at its inner atoms. A glass's lie in the tails of its bands. The cell is neutral, so any charge on the defect comes from the electrodes, whose Fermi level sets it. Every value is for this cell's 8.6 × 10¹³ defects per cm², with no correction to a lone defect. Inside the oxide that density favours smaller charges, lowers a positive defect's levels and raises a negative one's. No value has vibrations or temperature.", "known_errors": "Against 10 measured barriers for electrons, in stacks with stoichiometric interfaces, HSE06 was 1.34 eV off on average (42% of their size), mostly too low. That failed our check, as it did no better between like cases than predicting no change. Against 8 measured barriers for electrons, in stacks with oxidised interfaces, HSE06 was 0.80 eV off on average (25% of their size), mostly too low. That failed our check, as it did no better between like cases than predicting no change. A defect's shift of the barrier had the measured sign in 9 of 9 cases in HSE06, as a median over sites, though 7 of those medians were under 0.1 eV. No formation energy or size of a shift was checked. Where this model's barriers differ from a real gate's, a defect inside the oxide can take another charge there, and its energy differs by about its charge times that. In r²SCAN, doubling the cell's area (at one k-point) lowered the formation energies of charged defects inside the oxide by 0.07 to 0.21 eV in HfO₂ (four cases, averaging 3.5% of their mean size) and by 0.4 to 0.5 eV in SiO₂ (three, 23%). It moved two in amorphous Al₂O₃ by −0.1 and +0.7 eV, the second of which had rebuilt the small cell's glass, and two at an interface by up to 0.06 eV. A harder search, from other random starts, agreed within 0.02 eV in 22 of 23 sampled cases, and lowered one O vacancy in a glass by 1.4 eV (23%). Both used only PET-MAD. Further starts from another learned potential lowered 5 of 50 cases by over 0.1 eV, by a median of 0.4 eV (19%) and up to 4.8, and the method says whether this case had those. No search annealed, so a lower form can still be missed, above all in a glass.", "conventions": "A formation energy exchanges atoms with graphite. A solid element has its r²SCAN structure and no spin. Edges and peaks count from the Fermi level, and the near atoms' places from the defect, with z rising through the oxide from interface 1 to 2. The barrier runs from the Fermi level to the oxide's conduction edge. The bands' shift fades towards a far electrode because the two are shorted. The barrier's shift follows that of the bands back to the nearer interface, and a positive one raises the electrode's effective work function.", "formation_energy_eV": {"HSE06": 1.8, "LAK": 2.08, "r²SCAN": 1.9, "PBEsol": 1.75}, "electron_barrier_of_the_clean_interface_eV": {"HSE06": 1.32, "LAK": 1.04, "r²SCAN": 1.04, "PBEsol": 0.93}, "shift_of_that_barrier_eV": {"HSE06": 0.17, "LAK": 0.17, "r²SCAN": 0.16, "PBEsol": 0.15}, "agreement_of_the_functionals": {"formation_energy": "the same sign in all, with a spread of 0.33 eV, or 18% of its mean size", "shift_of_the_barrier": "the same sign in all, with a spread of 0.02 eV, or 12% of its mean size"}, "relaxed_structure": {"r²SCAN": {"bonds_angstrom": {"C290": {"N115": 1.34, "Ti130": 2.15, "Ti109": 2.16, "Ti97": 2.16, "Ti126": 2.21, "Ti119": 2.22}}, "new_bonds_between_host_atoms_angstrom": {"N115–Hf243": 2.1}, "broken_bonds_angstrom": {"Ti97–N115": 3.32, "Ti109–N115": 3.11, "N115–Ti126": 3.0}, "largest_move_of_a_host_atom_angstrom": {"within 5 Å": 1.42, "beyond": 0.12}, "near_atoms_angstrom": {"C290": [0.0, 0.0, 0.0], "N115": [0.57, 0.59, 1.06], "Ti130": [-0.43, 2.11, -0.08], "Ti109": [-2.1, -0.48, -0.13], "Ti97": [-0.02, 0.02, -2.16], "Ti126": [0.35, -2.18, -0.06], "Ti119": [2.17, 0.42, -0.26], "O184": [0.55, -1.87, 2.04], "N114": [2.49, -1.62, -0.01], "N105": [-2.47, 1.67, 0.03], "O257": [-2.14, -0.46, 2.04], "N92": [0.4, -2.07, -2.16], "N106": [-1.68, -2.51, -0.11], "N79": [-2.07, -0.41, -2.18], "N103": [-0.43, 2.11, -2.19], "N127": [1.7, 2.56, -0.08], "N85": [2.08, 0.43, -2.25]}}}, "other_minima_without_the_electronic_search": {"r²SCAN": [{"eV_higher": 0.72, "bonded_to": "two Hf, two Ti and one N"}, {"eV_higher": 0.82, "bonded_to": "two Ti, one Hf and one N"}, {"eV_higher": 0.91, "bonded_to": "one Hf, one N and one Ti"}]}, "electrons": {"HSE06": {"oxide_edges_nearest_the_defect_in_the_clean_stack_eV": {"valence": -4.24, "conduction": 1.32}, "bader_charges": {"C290": -0.76, "N115": -1.49, "Ti130": 1.9, "Ti109": 1.9, "Ti97": 1.84, "Ti126": 1.96, "Ti119": 1.78}, "their_changes_from_the_clean_stack": {"N115": 0.27, "Ti130": -0.03, "Ti109": -0.05, "Ti97": -0.02, "Ti126": -0.03, "Ti119": -0.02}, "spin_on_the_near_atoms_muB": 0.0, "shift_of_the_oxide's_bands_eV_by_distance_from_that_interface": {"4 Å": 0.12, "7 Å": 0.11, "9 Å": 0.09, "12 Å": 0.07, "14 Å": 0.03}}, "LAK": {"oxide_edges_nearest_the_defect_in_the_clean_stack_eV": {"valence": -3.55, "conduction": 1.04}, "bader_charges": {"C290": -0.77, "N115": -1.54, "Ti130": 1.92, "Ti109": 1.93, "Ti97": 1.87, "Ti126": 1.97, "Ti119": 1.82}, "their_changes_from_the_clean_stack": {"N115": 0.24, "Ti130": -0.03, "Ti109": -0.04, "Ti97": -0.01, "Ti126": -0.03, "Ti119": -0.01}, "spin_on_the_near_atoms_muB": 0.0, "shift_of_the_oxide's_bands_eV_by_distance_from_that_interface": {"4 Å": 0.13, "7 Å": 0.11, "9 Å": 0.09, "12 Å": 0.07, "14 Å": 0.04}}, "r²SCAN": {"oxide_edges_nearest_the_defect_in_the_clean_stack_eV": {"valence": -3.4, "conduction": 1.04}, "bader_charges": {"C290": -0.71, "N115": -1.48, "Ti130": 1.85, "Ti109": 1.86, "Ti97": 1.8, "Ti126": 1.91, "Ti119": 1.75}, "their_changes_from_the_clean_stack": {"N115": 0.24, "Ti130": -0.03, "Ti109": -0.05, "Ti97": -0.02, "Ti126": -0.03, "Ti119": -0.02}, "spin_on_the_near_atoms_muB": 0.0, "shift_of_the_oxide's_bands_eV_by_distance_from_that_interface": {"4 Å": 0.12, "7 Å": 0.11, "9 Å": 0.09, "12 Å": 0.07, "14 Å": 0.04}}, "PBEsol": {"oxide_edges_nearest_the_defect_in_the_clean_stack_eV": {"valence": -2.97, "conduction": 0.93}, "bader_charges": {"C290": -0.68, "N115": -1.37, "Ti130": 1.75, "Ti109": 1.75, "Ti97": 1.69, "Ti126": 1.8, "Ti119": 1.64}, "their_changes_from_the_clean_stack": {"N115": 0.25, "Ti130": -0.03, "Ti109": -0.05, "Ti97": -0.02, "Ti126": -0.04, "Ti119": -0.02}, "spin_on_the_near_atoms_muB": 0.0, "shift_of_the_oxide's_bands_eV_by_distance_from_that_interface": {"4 Å": 0.11, "7 Å": 0.1, "9 Å": 0.08, "12 Å": 0.06, "14 Å": 0.03}}}, "run_times": ["survey of an interstitial's places with the learned potential PET-MAD (290 atoms): 197 s on 16 vCPUs (AMD EPYC).", "search of the defect's forms with the learned potential PET-MAD (290 atoms): 225 s on 16 vCPUs (Intel Xeon).", "relaxation with r²SCAN, 5 runs (289 to 290 atoms): 139 to 1,125 s each on 16 vCPUs (AMD EPYC, AMD EPYC 9755, Intel Xeon 6975P-C).", "single point with r²SCAN, 4 runs (289 to 290 atoms): 335 to 993 s each on 32 vCPUs (AMD EPYC).", "relaxations with a learned potential, and not DFT (290 atoms): 12 s on one shared H100.", "single point with HSE06 (289 atoms): 304 s on one H200.", "run in the DFT code that needed a larger machine (290 atoms): 3,353 s on 60 vCPUs (Intel Xeon).", "single point with HSE06 (290 atoms): 402 s on one H100.", "single point with LAK, 2 runs (289 to 290 atoms): 721 to 2,970 s each on 32 vCPUs (AMD EPYC, AMD EPYC 9755).", "single point with PBEsol, 2 runs (289 to 290 atoms): 436 to 1,458 s each on 32 vCPUs (AMD EPYC, AMD EPYC 9755)."]}